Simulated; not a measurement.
{"formula": "Pd7SnSi2", "space_group": "I4/mmm", "property": "Bader charges", "method": {"name": "r²SCAN, with Bader's analysis of the density", "program": "our DFT code", "known_error": "In our tests on over 100 crystals, our DFT code's and VASP's mean charges of an element differed by 0.01 e in the median, and by about 0.3 e at most, in perchlorates, where our DFT code's match a calculation with all the electrons."}, "notes": ["A Bader charge is not an oxidation state: in a salt it's usually smaller, and in an alloy it also counts how the atoms share the space.", "Our own script averages the atoms' charges, and gives any maximum of the density on a bond between two like atoms of a non-metal or metalloid to those atoms.", "Electrons between the atoms, as in an electride, count as an atom's unless the density has a maximum there.", "The values leave out spin–orbit coupling."], "structure": {"cell": {"a": 3.975, "c": 19.686}, "sites": [["Pd", "2a", 0, 0, 0], ["Pd", "4d", 0, 0.5, 0.25], ["Pd", "8g", 0, 0.5, 0.105], ["Sn", "2b", 0, 0, 0.5], ["Si", "4e", 0, 0, 0.1747]], "relaxed_in": "r²SCAN", "starting_structure": "a calculated one from the Alexandria database"}, "values": {"mean_charges_e": {"Pd": -0.38, "Sn": 0.79, "Si": 0.95}, "mean_basin_volumes_Å3": {"Pd": 17.0, "Sn": 16.0, "Si": 10.2}}, "ground_state": {"method": "r²SCAN", "program": "our DFT code", "energy_above_hull_meV_per_atom": 17, "magnetic_order": "none"}, "run_times": {"this_property": ["Our DFT code, r²SCAN single point with Bader charges (10 atoms, 675 k-points): 36 s on 4 vCPUs (AMD EPYC)."]}}